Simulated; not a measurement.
{"formula": "Pd5Si", "space_group": "C2/m", "property": "Bader charges", "method": {"name": "r²SCAN, with Bader's analysis of the density", "program": "our DFT code", "known_error": "In our tests on over 100 crystals, our DFT code's and VASP's mean charges of an element differed by 0.01 e in the median, and by about 0.3 e at most, in perchlorates, where our DFT code's match a calculation with all the electrons."}, "notes": ["Sites are numbered by element in the order of the structure's list, and are given only where an element's atoms differ by 0.05 e or more.", "A Bader charge is not an oxidation state: in a salt it's usually smaller, and in an alloy it also counts how the atoms share the space.", "Our own script averages the atoms' charges, and gives any maximum of the density on a bond between two like atoms of a non-metal or metalloid to those atoms.", "Electrons between the atoms, as in an electride, count as an atom's unless the density has a maximum there."], "values": {"mean_charges_e": {"Pd": -0.21, "Si": 1.03}, "charges_of_unlike_sites_e": {"Pd1": -0.31, "Pd2": -0.19, "Pd3": -0.18, "Pd4": -0.17}, "mean_basin_volumes_Å3": {"Pd": 15.5, "Si": 10.0}}, "structure": {"cell": {"a": 5.467, "b": 7.74, "c": 8.379, "beta": 99.91}, "sites": [["Pd", "4g", 0, 0.1799, 0], ["Pd", "4i", 0.2534, 0, 0.5017], ["Pd", "4i", 0.3588, 0, 0.8509], ["Pd", "8j", 0.0463, 0.2431, 0.6774], ["Si", "4i", 0.2214, 0, 0.2115]], "relaxed_in": "r²SCAN", "starting_structure": "a calculated one, made by putting other elements into a structure from the Materials Project or the Crystallography Open Database and relaxing it with the learned potential PET-OMat"}, "ground_state": {"method": "r²SCAN", "program": "our DFT code", "energy_above_hull_meV_per_atom": 9, "magnetic_order": "none"}, "run_times": {"this_property": ["Our DFT code, r²SCAN single point with Bader charges (12 atoms, 540 k-points): 22 s on 16 vCPUs (AMD EPYC)."]}}